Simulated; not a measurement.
{"property": "binding of a point defect to a dislocation", "host": "Si", "host_structure": "diamond-cubic", "dislocation": "90° Shockley partial", "burgers_vector": "1/6⟨112⟩, 2.22 Å long", "line": "⟨110⟩", "glide_plane": "{111}", "form": "glide set, with the single-period reconstruction, which in r²SCAN lies 0.06 eV/Å above the lowest form found", "defect": "interstitial Cu", "series": ["Interstitials at the 90° Shockley partial (single period) in Si, by defect", "Interstitial Cu at the dislocations of Si, by dislocation", "Interstitial Cu at the 90° Shockley partial (single period) in diamond-cubic elements, by host"], "definition": "The defect's energy in the perfect crystal less that at its best place found at the core, each over the same cell without it, so that a positive value means attraction. The defect is defined by the atoms added and removed, and may take any shape. The main value has the Fermi level at the middle of each method's own gap, and on each side the charge that HSE06 makes stable there, among those found. The cores' own bands keep their filling.", "cell": "A periodic cell of 576 atoms, 15.4 Å long along the line, has two straight dislocations of opposite sign, joined by a ribbon of intrinsic stacking fault. Each lies 19 Å from the nearest other, and the cell was strained to cancel its mean stress, except along the line. One dislocation takes the defect.", "method": "Plane-wave PAW DFT in our DFT code, at 0 K, with no vibrations or spin–orbit coupling. Every run has a cutoff of 330 eV (the middle of its fade, and below the program's default for many elements) and Gaussian smearing of 0.01 eV. r²SCAN relaxed the structures, at its own lattice. The values in HSE06 and a dielectric-dependent r²SCAN hybrid (8.5% exact exchange, which is 1/ε∞ in r²SCAN) are single points on those. Each supercell's energy follows our DFT code's search for lower electronic states, magnetic ones included. The reference is a perfect supercell of 576 atoms with the same length along the line. Forces are under 0.02 eV/Å, at the k-point (¼, ¼, ¼). Charged cells have Kumagai and Oba's correction, with r²SCAN's static permittivity (a mean of 11.7), and the two cells are aligned by the potential at the atoms farthest from the cores. A charge counts only where our own test finds its carriers bound to the defect, and not spread through the cell or along a core. A carrier that only a hybrid's own relaxation would trap is missed.", "search": "At the core the learned potential PET-MAD made 96 relaxations, from unlike hollows and other places and from random leaps. At each charge of the main search another learned potential relaxed 76 starts. In 168 more in all, the interstitial had changed places with a near atom. DFT relaxed 17 structures: the lowest of those, and at other charges its own lowest. The perfect crystal was searched likewise, with 7 in DFT.", "known_errors": "This kind of calculation missed its small check against measurements. In Si, r²SCAN binds neutral O 44% and neutral B 90% more strongly than measured, and neutral Au 53% more weakly, though measurements average over sites. A weaker check of sites, mostly against images of nitride alloys, passed with 9 of 10: in eight cases in GaN, AlN and diamond (four from one experiment) r²SCAN puts the solute on the observed side of the core, as its size alone would, and in GaN it picks the dislocation that gathers more Al, but not the one that gathers more Mg. Binding energies in other hosts, and the charge levels, are unchecked. In 15 repeats, a cell with 1.8 times the atoms changed r²SCAN's binding by 0.025 eV (3%) on average, and by up to 0.08 eV (20%) for a charged dopant in GaAs. In 5, a longer line changed it by 0.016 eV (1%) on average. In 29 random cases, two searches from different seeds, one twice as wide and neither with exchanges of atoms, gave main values within 0.05 eV in 25. For a vacancy and an interstitial in SiC they differed by 0.6 and 0.7 eV (19 and 66%). In 6 cases the energy at some charge differed by over 0.1 eV, so the other charges and the levels are less sure. On 67 bindings in 14 semiconductors, r²SCAN in VASP differed by 0.024 eV (2%) on average, and at most by 0.18 eV (43%), for Cu in InP. That leaves out five in which VASP ended in another spin state, and those in which it gave no value. In 58 tests of r²SCAN, PBEsol and RPBE on small cells, these settings gave forces within 0.5% of those at 600 eV with the default cores.", "doubts": ["Some of these results are doubtful; see the notes after them."], "charge": {"at_the_core": 1, "in_the_perfect_crystal": 1}, "binding_energy_eV": {"r²SCAN": 0.43, "HSE06": 0.39, "dielectric-dependent r²SCAN hybrid": 0.41}, "agreement": "All find attraction. They span 0.04 eV, or 10% of their mean size.", "by_charge": {"+3": {"r²SCAN at the core": "leaves holes in a band", "r²SCAN in the perfect crystal": "leaves holes in a band"}, "+1": {"r²SCAN at the core": "7 Si at 2.41–2.63 Å, 0.0 μB", "r²SCAN in the perfect crystal": "10 Si at 2.42–2.75 Å, 0.0 μB", "binding_eV": {"r²SCAN": 0.43, "HSE06": 0.39}}, "0": {"r²SCAN at the core": "7 Si at 2.42–2.61 Å, 1.0 μB", "r²SCAN in the perfect crystal": "10 Si at 2.42–2.74 Å, 1.0 μB", "binding_eV": {"r²SCAN": 0.75, "HSE06": 0.76}}, "−1": {"r²SCAN at the core": "7 Si at 2.41–2.60 Å, 0.0 μB", "r²SCAN in the perfect crystal": "10 Si at 2.41–2.75 Å, 0.0 μB", "binding_eV": {"r²SCAN": 0.99, "HSE06": 1.04}}, "−3": {"r²SCAN at the core": "leaves electrons in a band", "r²SCAN in the perfect crystal": "not calculated"}}, "charge_levels": {"about": "Transitions between the charges that count, in eV above the perfect crystal's valence edge, so with no shallow, hydrogen-like ones. HSE06 has only the charges that r²SCAN makes stable in or near its gap, at the core or in the crystal. The core's are given only within the window in which the clean core stays neutral, as judged by the clean array's bands and by opening a bond to trap two carriers.", "r²SCAN": {"crystal's_gap": 0.77, "in_the_perfect_crystal": {"+1/0": 0.66}, "window": [0.08, 0.59], "at_the_core": {"+1/0": 0.34}, "binding_eV_with_the_Fermi_level_at_the_window's_ends": [0.43, 0.69]}, "HSE06": {"crystal's_gap": 1.15, "in_the_perfect_crystal": {"+1/0": 1.05}, "window": [0.1, 0.98], "at_the_core": {"+1/0": 0.68, "0/−1": 0.92}, "binding_eV_with_the_Fermi_level_at_the_window's_ends": [0.39, 0.75]}}, "by_place": {"about": "r²SCAN's binding at each unlike place that it relaxed, with the charge +1 there and in the perfect crystal.", "columns": ["x from the core's middle (Å)", "y", "the clean site's volume (% over the crystal's)", "nearest atoms", "binding (eV)"], "rows": [[0.1, 1.1, 2.9, "7 Si at 2.41–2.63 Å", 0.43], [3.2, -0.3, 0.1, "7 Si at 2.35–2.93 Å", 0.37], [1.5, 1.5, 2.7, "6 Si at 2.27–2.59 Å", 0.34], [3.4, 1.3, 1.7, "7 Si at 2.37–2.95 Å", 0.32], [0.1, 1.5, 2.8, "7 Si at 2.36–2.85 Å", 0.16], [-0.6, 2.0, 3.9, "8 Si at 2.42–2.81 Å", 0.15]]}, "structures_in_r²SCAN": {"about": "Of the main states. Atoms are given in Å from the guest, with z along the line, and at the core y normal to {111}. The crystal's nearest neighbours are 2.36 Å apart. An interstitial's clean site is the six nearest atoms of the clean cell. A Löwdin charge depends on its basis, and suits only a comparison of the two places.", "clean_core": {"period_ang": 3.85, "in_7.70_ang_of_line": {"rings_of_3_4_5_or_7_atoms": {"5": 2, "7": 6}, "atoms_without_their_four_usual_neighbours": {}}, "shortest_and_longest_bonds_ang": {"Si–Si": [2.31, 2.45]}, "least_and_greatest_bond_angle_deg": [97, 134]}, "at_the_core": {"ang_from_the_core's_middle": 1.1, "side": "away from the extra half-plane (stretched)", "clean_site's_Voronoi_volume_percent_over_the_crystal's": 2.9, "electron's_potential_energy_at_the_clean_site_over_the_far_atoms'_eV": -0.19, "nearest_atoms": "7 Si at 2.41–2.63 Å", "host_atoms_that_moved_over_0.3_bonds": 0, "Lowdin_charge_e": 0.84, "moment_added_to_the_cell_muB": 0.0, "charge_correction_eV": 0.06, "atoms": ["Cu 0.00 0.00 0.00", "Si -2.25 -0.78 0.43", "Si 1.12 -1.67 1.35", "Si 2.21 -0.76 -0.76", "Si 0.57 2.31 0.86", "Si -1.85 1.59 0.68", "Si -1.09 -1.65 -1.64", "Si 1.77 1.61 -1.09", "Si -1.17 -1.70 2.26", "Si 1.18 -1.70 -2.59", "Si 1.79 1.60 2.83", "Si 0.53 2.34 -3.03", "Si 2.16 -0.73 3.19", "Si -1.80 1.60 -3.19", "Si -2.94 2.42 -1.26", "Si -2.14 -0.74 -3.49"]}, "in_the_perfect_crystal": {"nearest_atoms": "10 Si at 2.42–2.75 Å", "host_atoms_that_moved_over_0.3_bonds": 0, "Lowdin_charge_e": 0.88, "moment_added_to_the_cell_muB": 0.0, "charge_correction_eV": 0.06, "atoms": ["Cu 0.00 0.00 0.00", "Si -2.29 -0.81 0.00", "Si 1.15 -0.81 1.98", "Si 1.15 -0.81 -1.98", "Si 0.01 2.43 0.00", "Si -2.23 1.58 0.00", "Si -1.11 -1.58 -1.94", "Si -1.12 -1.58 1.94", "Si 1.13 1.58 -1.94", "Si 1.13 1.59 1.94", "Si 2.24 -1.58 0.00"]}}, "notes_on_the_results": {"doubts": ["With the guest taken out again, the dislocation relaxed up to 0.42 eV below the clean cell in r²SCAN. In every method such a fall is taken off the binding of each state whose core has changed in that way, which the main one's hasn't. A state that is only about halfway there is unsure by the whole fall, and a level includes any difference between its two charges' falls."]}, "run_times": ["r²SCAN relaxation of the host alone in the dipole's cell, with a search for lower electronic states, in our DFT code (576 atoms): 340 s on 32 vCPUs (AMD EPYC).", "a search of a defect's sites and shapes, with the learned potential PET-MAD, 2 runs (576 atoms): 319 to 346 s each on 16 vCPUs (AMD EPYC, Intel Xeon).", "r²SCAN relaxation of the defect in the dipole's cell, with a search for lower electronic states, in our DFT code, 17 runs (577 atoms): 34 to 140 s each on one H100.", "relaxations with a learned potential, and not DFT, 16 runs (577 atoms): 5 to 27 s each on one shared H100.", "r²SCAN relaxation of the host after the guest has left, in the dipole's cell, with a search for lower electronic states, in our DFT code, 2 runs (576 atoms): 26 s each on one H100.", "HSE06 single point of the defect in the dipole's cell, with a search for lower electronic states, in our DFT code, 3 runs (577 atoms): 57 to 61 s each on one H100.", "HSE06 single point of the host alone in the dipole's cell, with a search for lower electronic states, in our DFT code (576 atoms): 47 s on one H200.", "r²SCAN relaxation of carriers that the clean core traps, in the dipole's cell, with a search for lower electronic states, in our DFT code, 2 runs (576 atoms): 328 to 1,663 s each on 32 vCPUs (AMD EPYC).", "dielectric-dependent r²SCAN hybrid single point of the defect in the dipole's cell, with a search for lower electronic states, in our DFT code (577 atoms): 67 s on one H100.", "dielectric-dependent r²SCAN hybrid single point of the host alone in the dipole's cell, with a search for lower electronic states, in our DFT code (576 atoms): 59 s on one H200.", "r²SCAN relaxation of the host alone in the perfect supercell, with a search for lower electronic states, in our DFT code (576 atoms): 321 s on 32 vCPUs (AMD EPYC).", "r²SCAN relaxation of the defect in the perfect supercell, with a search for lower electronic states, in our DFT code, 7 runs (577 atoms): 444 to 915 s each on 32 vCPUs (AMD EPYC).", "HSE06 single point of the defect in the perfect supercell, with a search for lower electronic states, in our DFT code, 2 runs (577 atoms): 55 to 62 s each on one H200.", "HSE06 single point of the host alone in the perfect supercell, with a search for lower electronic states, in our DFT code (576 atoms): 47 s on one H100.", "HSE06 single point of the defect in the perfect supercell, with a search for lower electronic states, in our DFT code (577 atoms): 107 s on one H100.", "dielectric-dependent r²SCAN hybrid single point of the defect in the perfect supercell, with a search for lower electronic states, in our DFT code (577 atoms): 69 s on one H200.", "dielectric-dependent r²SCAN hybrid single point of the host alone in the perfect supercell, with a search for lower electronic states, in our DFT code (576 atoms): 56 s on one H200."]}